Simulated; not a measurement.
{"formula": "LaAuGa2", "space_group": "Cmcm", "property": "electric field gradients and quadrupole couplings", "method": {"name": "r²SCAN", "program": "dft", "known_error": "These runs use's own PAW data, which differ from the ground state's."}, "notes": ["The gradients are for atoms at rest. Vzz is the tensor's principal value of largest size. A coupling is the size of eQVzz/h, for the isotope's tabulated quadrupole moment Q (Stone, IAEA, INDC(NDS)-0833, 2021). A site's number counts its element's sites in the structure's order.", "Spin–orbit coupling is left out, which can move the gradients at and beside Au. In our tests it moved some heavy elements' by next to nothing, and Bi's in Bi₂Se₃ by over half."], "caution": "Some of these results are doubtful; see the notes after them.", "values": {"sites": {"La": {"Vzz_1e21_V_per_m2": 5.47, "asymmetry": 0.01, "isotope": "139La", "quadrupole_coupling_size_MHz": 27.2, "highest_NQR_line_MHz": 5.84}, "Au": {"Vzz_1e21_V_per_m2": 2.41, "asymmetry": 0.71, "Vzz_axis": "along c", "isotope": "197Au", "quadrupole_coupling_size_MHz": 31.9, "highest_NQR_line_MHz": 17.2}, "Ga1": {"Vzz_1e21_V_per_m2": 1.88, "asymmetry": 0.42, "isotope": "69Ga", "quadrupole_coupling_size_MHz": 7.78, "highest_NQR_line_MHz": 4.0}, "Ga2": {"Vzz_1e21_V_per_m2": -4.73, "asymmetry": 0.02, "isotope": "69Ga", "quadrupole_coupling_size_MHz": 19.5, "highest_NQR_line_MHz": 9.78}}}, "structure": {"cell": {"a": 4.427, "b": 18.237, "c": 4.372}, "sites": [["La", "4c", 0, 0.1077, 0.25], ["Au", "4c", 0, 0.3278, 0.25], ["Ga", "4c", 0, 0.467, 0.25], ["Ga", "4c", 0, 0.7508, 0.25]], "relaxed_in": "r²SCAN", "starting_structure": "a calculated one from the Alexandria database"}, "ground_state": {"method": "r²SCAN", "program": "dft", "energy_above_hull_meV_per_atom": 9, "magnetic_order": "none"}, "notes_on_the_results": {"notes": ["At Au, a coarser mesh of k-points changes the gradient by 15%.", "By Löwdin's projections in the DFT code, Au's d orbitals hold 9.50 electrons, and dxy + dx²−y² − (dxz + dyz)/2 − dz² is 0.00, with z along the axis of Vzz. These counts move charge from anions to cations, so they compare only between sites with like neighbours, and to about 0.03 electron. A positive imbalance makes Vzz more positive, but uneven p orbitals, which aren't counted, often outweigh it.", "The gradient at Au is less sure than the known error says. Those of linear gold(I) were 11 to 38% too small, and those of square-planar gold(III) up to 1.9 mm/s off, most of all where the measured one is near zero.", "At La, Ga1 and Ga2, a coarser mesh of k-points may change the gradient by up to a quarter, or by 0.04 × 10²¹ V/m² where it is small."]}, "run_times": {"this_property": ["r²SCAN single point with electric field gradients (8 atoms, 2,560 k-points): 3.3 min on 4 vCPUs (Intel Xeon).", "r²SCAN single point with electric field gradients on a coarser k-mesh as a check (8 atoms, 1,188 k-points): 63 s on 4 vCPUs (Intel Xeon).", "r²SCAN single point (8 atoms, 512 k-points): 35 s on 4 vCPUs (AMD EPYC).", "Together these used 20 vCPU-minutes."]}}